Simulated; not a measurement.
{"formula": "MnS2", "space_group": "R-3m", "property": "refractive index and optical absorption", "method": {"name": "r²SCAN+rVV10 by independent particles, moved to HSE06's gap, without excitons, local fields, phonons or spin–orbit coupling", "program": "dft", "known_error": "We have no test on magnets, and in our tests on 54 other crystals with direct gaps over 1.2 eV, it missed the refractive index measured below the gap by 3% on average."}, "notes": ["HSE06 can hold up moments and open a false gap in a compound that is really a metal, as many with one d electron or a mixed valence are.", "The onsets share the error of HSE06's gap. In our tests on 44 magnetic insulators of 3d metals, HSE06 missed the measured gap, mostly an edge of absorption, by 0.7 eV on average, and was usually too wide.", "The remaining notes are on the crystal's structure and ground state.", "Without a U, the gap in r²SCAN+rVV10 of a compound with moments on an open d shell can be several times too narrow.", "r²SCAN+rVV10 can choose the wrong magnetic order, or give one to a crystal that really has none."], "caution": "Some of these results are doubtful; see the notes after them.", "values": {"refractive_index_at_long_wavelengths": 3.48, "electronic_permittivity": 12.1, "refractive_index_at_589_nm": 4.67, "refractive_index_at_589_nm_by_polarisation": {"across c": 4.98, "along c": 3.96}, "birefringence_at_long_wavelengths": 0.695, "birefringence_at_589_nm": 1.021, "abbe_number": null, "onset_of_direct_absorption_at_1_per_μm_eV": 1.66, "onset_above_band_gap_eV": 0.92, "onset_of_direct_absorption_at_10_per_μm_eV": 2.01, "direct_absorption_at_589_nm_per_μm": 13, "efficiency_of_an_ideal_solar_cell_0.5_μm_thick_by_direct_absorption_percent": 9.3}, "measured": ["Measured on MnS2 (hauerite, pyrite type, Pa-3): electronic permittivity 6.139 (infrared spectrum).", "Measured on MnS2 (hauerite, Pa-3): refractive index 2.69 (at 671 nm).", "Measured on MnS2 (hauerite, Pa-3): refractive index 2.69 (single crystal, at 671 nm, lithium light)."], "structure": {"cell": {"a": 3.355, "c": 34.104}, "sites": [["Mn", "6c", 0, 0, 0.0825], ["S", "6c", 0, 0, 0.2124], ["S", "6c", 0, 0, 0.3776]], "relaxed_in": "r²SCAN+rVV10", "starting_structure": "a calculated one from the Open Quantum Materials Database"}, "ground_state": {"method": "r²SCAN+rVV10", "program": "dft", "energy_above_hull_meV_per_atom": 0, "magnetic_order": "antiferromagnetic", "kind_of_order_is_decided_in_this_method": false}, "notes_on_the_results": {"notes": ["Every transition is moved up by 0.92 eV, which makes the least direct gap 1.65 eV, as in HSE06. The band gap in HSE06 is 0.74 eV, and without phonons nothing is absorbed between the two.", "The transition across r²SCAN+rVV10's least direct gap, at Γ, is weak: its Kane energy 2|p|²/m is 0.41 eV, as a mean over polarisations (0.61 across c and 0.00 along c). Several states lie at each end, and the Kane energy is summed over those at one end. The first transition at that point whose mean Kane energy is 1 eV or more lies 0.15 eV higher.", "Some polarisation reaches 1 per μm at 1.65 eV, and at 1.96 eV all of them do, a spread of 0.31 eV. By axis, it is first reached at 1.65 eV across c and 1.96 eV along c. In between, the strongest absorption falls back to 2.0 per μm, at 1.72 eV.", "Up to 9 eV, the mean ε₂, smoothed by 0.1 eV, has peaks of 20 at 2.6 eV and 3.3 at 8.7 eV.", "Light of 589 nm lies above the direct gap, so the index there is the real part of a complex one, which we haven't tested and which can change fast with the wavelength. The mean index rises by 0.7020 from 656 to 486 nm, for an Abbe number of 5.2, which doesn't count, since the crystal absorbs at or near those wavelengths.", "Sunlight (AM1.5G) offers 58.3 mA/cm² above the band gap of 0.74 eV, of which a film 500 nm thick on a mirror, with no reflection at its front, absorbs 23.2 by direct transitions. With only the radiative loss of a perfect absorber with that gap, a film's efficiency would be 9.3%. With so indirect a gap a real film also absorbs with a phonon's help, as silicon does, and could be far more efficient. That is as uncertain as the absorption near the edge.", "The shift exceeds the gap that it corrects, so the strength of the absorption near the edge is uncertain. Where that absorption is strong, the index is uncertain too, even at long wavelengths. In a magnet one shift for all transitions is crude, and those within an ion's own shell, which colour many such crystals, are missing. Local fields would lower the index and the absorption most for light polarised perpendicular to its layers. In our tests on four layered semiconductors, that index less the one within the layers was 0.2 to 0.6 too high, so a large birefringence may be half the real one, and a small one many times too small or of the wrong sign.", "The remaining notes are on the crystal's structure and ground state.", "The magnetic order is undecided, since the lowest states are too close to rank with confidence.", "The gap depends on the order: in r²SCAN+rVV10 and on the same k-points, another state, with a net moment of 3.0 μB per formula unit, has a gap that is 0.28 eV narrower."]}, "run_times": {"this_property": ["HSE06 single point with band energies, 3 runs (6 atoms, 100 k-points, spin-polarised): from 20 s (bands at 1 k-point) to 42 s (bands at 4 k-points) on 16 vCPUs, summing to 94 s.", "PBEsol+U single point, 6 runs (6 atoms, 25 k-points, spin-polarised): 4 to 10 s each on 4 vCPUs (Intel Xeon), summing to 39 s.", "PBEsol+U search for the lowest filling of the orbitals (6 atoms, 25 k-points, spin-polarised, light settings): 3 s on 4 vCPUs (Intel Xeon).", "r²SCAN+rVV10 single point with independent-particle optics (6 atoms, 432 k-points, 60 bands, k·p interpolation between the k-points, spin-polarised): 75 s on 4 vCPUs (Intel Xeon).", "r²SCAN+rVV10 single point with independent-particle optics (6 atoms, 432 k-points, 1 k-point for the optics, 19 empty bands, spin-polarised): 88 s on 4 vCPUs (Intel Xeon).", "Together these used 39 vCPU-minutes."]}}